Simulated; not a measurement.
{"formula": "MgPd6Cu", "space_group": "P4/mmm", "property": "Bader charges", "method": {"name": "r²SCAN, with Bader's analysis of the density", "program": "our DFT code", "known_error": "In our tests on over 100 crystals, our DFT code's and VASP's mean charges of an element differed by 0.01 e in the median, and by about 0.3 e at most, in perchlorates, where our DFT code's match a calculation with all the electrons."}, "notes": ["Sites are numbered by element in the order of the structure's list, and are given only where an element's atoms differ by 0.05 e or more.", "A Bader charge is not an oxidation state: in a salt it's usually smaller, and in an alloy it also counts how the atoms share the space.", "Our own script averages the atoms' charges, and gives any maximum of the density on a bond between two like atoms of a non-metal or metalloid to those atoms.", "Electrons between the atoms, as in an electride, count as an atom's unless the density has a maximum there."], "values": {"mean_charges_e": {"Mg": 1.62, "Pd": -0.32, "Cu": 0.32}, "charges_of_unlike_sites_e": {"Pd1": -0.54, "Pd2": -0.12, "Pd3": -0.32}, "mean_basin_volumes_Å3": {"Mg": 5.3, "Pd": 16.8, "Cu": 11.2}}, "structure": {"cell": {"a": 3.885, "c": 7.765}, "sites": [["Mg", "1a", 0, 0, 0], ["Pd", "1c", 0.5, 0.5, 0], ["Pd", "1d", 0.5, 0.5, 0.5], ["Pd", "4i", 0, 0.5, 0.2563], ["Cu", "1b", 0, 0, 0.5]], "relaxed_in": "r²SCAN", "starting_structure": "a calculated one from the Alexandria database"}, "ground_state": {"method": "r²SCAN", "program": "our DFT code", "energy_above_hull_meV_per_atom": 22, "magnetic_order": "none"}, "run_times": {"this_property": ["Our DFT code, r²SCAN single point with Bader charges (8 atoms, 810 k-points): 29 s on 4 vCPUs (AMD EPYC)."]}}